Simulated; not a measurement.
{"material": "Ag(111) on TaC(001) (rock salt structure)", "family": "metal films on conducting carbides and nitrides", "design": {"metal": "Ag(111)", "substrate": "TaC(001)"}, "interface": "Ag(111) on TaC(001) (rock salt structure)", "metal_structure": "fcc", "model": "A clean film on a clean face, at 0 K. It is strained to a common cell with at least six of its atoms to a layer, and never to a smaller one or a multiple of that, even where the two lattices match, so it usually meets the face at many different sites. The work of adhesion is the work to part them, or twice the metal's surface energy if that is less. The contact angle follows from it by the Young–Dupré equation.", "method": "r²SCAN+rVV10 with PAW at 450 eV, in the DFT code. The learned potential PET-MAD searched for the face's reconstruction and the film's placing, and DFT relaxed the lowest that it found, with the ceramic's lower half held and the film's outer layers rigid. There is no dipole correction. Each material's crystal and surface energy, and an insulator's band edges, were calculated once beforehand, and aren't among this design's timed runs.", "check_against_measurements": {"summary": "The work of adhesion was compared with published wetting, mostly read at second hand (Samsonov 1980, Xiao 1996, Nicholas 1998, Frage 2002, and others). Nearly all is of liquid drops, whose works were divided by 0.78, the median ratio of the liquids' measured tensions to the calculated surface energies. Only six pairs on these crystals were scored, too few for a verdict. Changes between Ag, Cu, Co and Ni on TiN were 0.89 J/m² off, against 1.68 for predicting none. The one change of substrate was 2.7 J/m² off, against a single doubtful angle for Co on ZrN, so the least change is supported only for a change of metal. On TiN and TiC, Ag, Cu, Co and Sn came out 0.5 to 1.2 J/m² too high. Pairs that reacted in the laboratory or were disputed were left out, though some are allowed here, such as Co on TiC. The angle was not scored, and the height is unchecked. Those six are all on the rock salt structure. Two that were found later, Cu on Mo₂C and Ag on Ti₂SnC, were missed by 0.1 and 0.2 J/m². The second was calculated to wet fully, so its value is just twice silver's surface energy. The other structures are unchecked, as are films of Sb, Bi and compounds.", "properties": {"work of adhesion": {"bar": "missed, with an error in a change of 1.30 J/m² where at most 0.45 was allowed, on 4 independent changes where 8 were needed", "least_change_taken_as_resolved": "1.5 J/m²"}}}, "known_limit": "The work to part is the strained film's, while the metal's surface energy is the unstrained one. The contact angle, the cap on the work of adhesion and any interface energy therefore mix the two, and may be biased where the strain changes the film's area by over 5%, as it does in this cell. The size of that bias wasn't calculated.", "work_of_adhesion_J_per_m2": 1.68, "work_to_part_J_per_m2": 1.68, "work_to_part_before_sides_relax_J_per_m2": 1.85, "work_to_part_by_PET_MAD_J_per_m2": 1.01, "contact_angle_degrees": 69, "metal_surface_energy_J_per_m2": 1.24, "ceramic_surface_energy_mean_of_both_faces_J_per_m2": 2.14, "first_layer_above_highest_ceramic_atom_angstrom": 2.63, "first_layer_to_nearest_ceramic_atom": {"Ag–C": {"least_angstrom": 2.39, "mean_angstrom": 2.93}, "Ag–Ta": {"least_angstrom": 2.96, "mean_angstrom": 3.03}}, "in_the_top_angstrom_of_a_cell_of_the_bare_face": "1 C and 1 Ta", "area_angstrom2": 99.2, "film_principal_strains": [-0.0224, -0.0593], "angle_as_laid_between_film_shortest_in_plane_bond_and_face_shortest_repeat_degrees": 4.4, "k_mesh": [3, 3, 1], "structure_relaxed_by_PET_MAD": {"cell_angstrom": [[3.15, 9.449, 0.0], [-9.449, 3.15, 0.0], [0.0, 0.0, 27.709]], "elements": ["C", "C", "C", "C", "C", "C", "C", "C", "C", "C", "Ta", "Ta", "Ta", "Ta", "Ta", "Ta", "Ta", "Ta", "Ta", "Ta", "C", "C", "C", "C", "C", "C", "C", "C", "C", "C", "Ta", "Ta", "Ta", "Ta", "Ta", "Ta", "Ta", "Ta", "Ta", "Ta", "C", "C", "C", "C", "C", "C", "C", "C", "C", "C", "Ta", "Ta", "Ta", "Ta", "Ta", "Ta", "Ta", "Ta", "Ta", "Ta", "C", "C", "C", "C", "C", "C", "C", "C", "C", "C", "Ta", "Ta", "Ta", "Ta", "Ta", "Ta", "Ta", "Ta", "Ta", "Ta", "Ag", "Ag", "Ag", "Ag", "Ag", "Ag", "Ag", "Ag", "Ag", "Ag", "Ag", "Ag", "Ag", "Ag", "Ag", "Ag", "Ag", "Ag", "Ag", "Ag", "Ag", "Ag", "Ag", "Ag", "Ag", "Ag", "Ag", "Ag", "Ag", "Ag", "Ag", "Ag", "Ag", "Ag", "Ag", "Ag", "Ag", "Ag", "Ag", "Ag", "Ag", "Ag", "Ag", "Ag", "Ag", "Ag", "Ag", "Ag", "Ag", "Ag", "Ag", "Ag", "Ag", "Ag", "Ag", "Ag", "Ag", "Ag", "Ag", "Ag"], "positions_angstrom": [[-4.726, 4.724, 5.5], [-4.726, 7.873, 5.5], [-4.726, 11.023, 5.5], [-1.576, 4.724, 5.5], [-1.576, 7.873, 5.5], [-1.576, 11.023, 5.5], [-7.875, 4.724, 5.5], [1.574, 4.724, 5.5], [1.574, 7.873, 5.5], [-1.576, 1.574, 5.5], [-6.3, 3.149, 5.703], [-6.3, 6.298, 5.703], [-6.3, 9.448, 5.703], [-3.15, 3.149, 5.703], [-3.15, 6.298, 5.703], [-3.15, 9.448, 5.703], [3.149, 9.448, 5.703], [-0.001, 3.149, 5.703], [-0.001, 6.298, 5.703], [-0.001, 9.448, 5.703], [-6.299, 3.15, 7.799], [-6.299, 6.299, 7.799], [-6.299, 9.449, 7.799], [-3.15, 3.15, 7.799], [-3.15, 6.299, 7.799], [-3.15, 9.449, 7.799], [0.0, 0.0, 7.799], [0.0, 3.15, 7.799], [0.0, 6.299, 7.799], [-0.0, 9.449, 7.799], [-4.724, 4.724, 7.799], [-4.724, 7.874, 7.799], [-4.724, 11.024, 7.799], [-1.575, 4.724, 7.799], [-1.575, 7.874, 7.799], [-4.724, 1.575, 7.799], [-7.874, 4.724, 7.799], [1.575, 4.724, 7.799], [1.575, 7.874, 7.799], [-1.575, 1.575, 7.799], [-4.722, 4.727, 10.068], [-4.723, 7.876, 10.061], [-4.723, 11.027, 10.057], [-1.572, 4.726, 10.068], [-1.572, 7.877, 10.064], [-4.723, 1.579, 10.07], [-7.872, 4.727, 10.059], [1.578, 4.727, 10.06], [1.578, 7.878, 10.065], [-1.572, 1.577, 10.071], [-6.293, 3.155, 9.988], [-6.296, 6.302, 9.983], [-6.298, 9.452, 9.98], [-3.147, 3.152, 9.994], [-3.146, 6.297, 9.991], [-3.143, 9.452, 9.989], [-0.0, 0.004, 9.985], [-0.001, 3.15, 9.991], [-0.0, 6.304, 9.992], [0.001, 9.457, 9.993], [-6.299, 3.156, 12.322], [-6.297, 6.308, 12.308], [-6.296, 9.452, 12.296], [-3.147, 3.153, 12.335], [-3.149, 6.301, 12.326], [-3.148, 9.45, 12.323], [3.155, 9.447, 12.314], [0.005, 3.151, 12.326], [0.005, 6.303, 12.324], [0.005, 9.453, 12.327], [-4.72, 4.718, 12.174], [-4.718, 7.871, 12.16], [-4.714, 11.021, 12.154], [-1.573, 4.737, 12.175], [-1.571, 7.876, 12.169], [-1.571, 11.018, 12.179], [-7.873, 4.729, 12.16], [1.57, 4.732, 12.161], [1.572, 7.885, 12.169], [-1.574, 1.59, 12.18], [-8.339, 13.619, 15.063], [-8.536, 10.896, 15.075], [-5.588, 17.628, 15.019], [-5.82, 14.918, 14.872], [-10.62, 15.124, 15.014], [-10.832, 12.385, 14.939], [-11.042, 9.638, 14.933], [-8.122, 16.349, 15.007], [-12.93, 16.546, 14.824], [-13.148, 13.841, 14.97], [-13.343, 11.124, 15.034], [-10.399, 17.855, 15.042], [-6.045, 12.193, 14.694], [-15.676, 12.581, 14.67], [-12.717, 19.272, 14.693], [-7.395, 14.93, 17.424], [-7.606, 12.198, 17.432], [-7.822, 9.46, 17.424], [-4.884, 16.169, 17.361], [-9.721, 16.4, 17.451], [-9.938, 13.668, 17.434], [-10.152, 10.943, 17.416], [-7.2, 17.663, 17.416], [-12.049, 17.865, 17.347], [-12.254, 15.144, 17.41], [-12.462, 12.418, 17.44], [-9.515, 19.135, 17.454], [-14.555, 16.589, 17.271], [-14.786, 13.866, 17.267], [-14.998, 11.14, 17.299], [-6.481, 16.216, 19.856], [-6.691, 13.486, 19.856], [-6.901, 10.756, 19.856], [-7.111, 8.027, 19.856], [-8.791, 17.686, 19.856], [-9.001, 14.956, 19.856], [-9.211, 12.226, 19.856], [-9.421, 9.497, 19.856], [-11.101, 19.156, 19.856], [-11.311, 16.426, 19.856], [-11.521, 13.696, 19.856], [-11.731, 10.966, 19.856], [-13.62, 17.896, 19.856], [-13.83, 15.166, 19.856], [-14.04, 12.436, 19.856], [-8.301, 13.556, 22.209], [-8.511, 10.826, 22.209], [-5.571, 17.546, 22.209], [-5.781, 14.816, 22.209], [-10.611, 15.026, 22.209], [-10.821, 12.296, 22.209], [-11.031, 9.567, 22.209], [-8.091, 16.286, 22.209], [-12.921, 16.496, 22.209], [-13.13, 13.766, 22.209], [-13.34, 11.036, 22.209], [-10.401, 17.756, 22.209], [-5.991, 12.086, 22.209], [-15.65, 12.506, 22.209], [-12.711, 19.226, 22.209]]}, "structure_relaxed_by_DFT": {"cell_angstrom": [[3.15, 9.449, 0.0], [-9.449, 3.15, 0.0], [0.0, 0.0, 27.709]], "elements": ["C", "C", "C", "C", "C", "C", "C", "C", "C", "C", "Ta", "Ta", "Ta", "Ta", "Ta", "Ta", "Ta", "Ta", "Ta", "Ta", "C", "C", "C", "C", "C", "C", "C", "C", "C", "C", "Ta", "Ta", "Ta", "Ta", "Ta", "Ta", "Ta", "Ta", "Ta", "Ta", "C", "C", "C", "C", "C", "C", "C", "C", "C", "C", "Ta", "Ta", "Ta", "Ta", "Ta", "Ta", "Ta", "Ta", "Ta", "Ta", "C", "C", "C", "C", "C", "C", "C", "C", "C", "C", "Ta", "Ta", "Ta", "Ta", "Ta", "Ta", "Ta", "Ta", "Ta", "Ta", "Ag", "Ag", "Ag", "Ag", "Ag", "Ag", "Ag", "Ag", "Ag", "Ag", "Ag", "Ag", "Ag", "Ag", "Ag", "Ag", "Ag", "Ag", "Ag", "Ag", "Ag", "Ag", "Ag", "Ag", "Ag", "Ag", "Ag", "Ag", "Ag", "Ag", "Ag", "Ag", "Ag", "Ag", "Ag", "Ag", "Ag", "Ag", "Ag", "Ag", "Ag", "Ag", "Ag", "Ag", "Ag", "Ag", "Ag", "Ag", "Ag", "Ag", "Ag", "Ag", "Ag", "Ag", "Ag", "Ag", "Ag", "Ag", "Ag", "Ag"], "positions_angstrom": [[-4.726, 4.724, 5.5], [-4.726, 7.873, 5.5], [-4.726, 11.023, 5.5], [-1.576, 4.724, 5.5], [-1.576, 7.873, 5.5], [-1.576, 11.023, 5.5], [-7.875, 4.724, 5.5], [1.574, 4.724, 5.5], [1.574, 7.873, 5.5], [-1.576, 1.574, 5.5], [-6.3, 3.149, 5.703], [-6.3, 6.298, 5.703], [-6.3, 9.448, 5.703], [-3.15, 3.149, 5.703], [-3.15, 6.298, 5.703], [-3.15, 9.448, 5.703], [3.149, 9.448, 5.703], [-0.001, 3.149, 5.703], [-0.001, 6.298, 5.703], [-0.001, 9.448, 5.703], [-6.299, 3.15, 7.799], [-6.299, 6.299, 7.799], [-6.299, 9.449, 7.799], [-3.15, 3.15, 7.799], [-3.15, 6.299, 7.799], [-3.15, 9.449, 7.799], [0.0, 0.0, 7.799], [0.0, 3.15, 7.799], [0.0, 6.299, 7.799], [0.0, 9.449, 7.799], [-4.724, 4.724, 7.799], [-4.724, 7.874, 7.799], [-4.724, 11.024, 7.799], [-1.575, 4.724, 7.799], [-1.575, 7.874, 7.799], [-4.724, 1.575, 7.799], [-7.874, 4.724, 7.799], [1.575, 4.724, 7.799], [1.575, 7.874, 7.799], [-1.575, 1.575, 7.799], [-4.72, 4.727, 10.057], [-4.721, 7.876, 10.049], [-4.722, 11.027, 10.046], [-1.57, 4.73, 10.058], [-1.57, 7.88, 10.054], [-4.72, 1.58, 10.056], [-7.87, 4.73, 10.048], [1.579, 4.732, 10.052], [1.579, 7.885, 10.055], [-1.57, 1.583, 10.06], [-6.294, 3.15, 9.966], [-6.297, 6.3, 9.969], [-6.297, 9.455, 9.969], [-3.145, 3.154, 9.974], [-3.143, 6.3, 9.968], [-3.142, 9.451, 9.964], [0.005, 0.012, 9.97], [0.004, 3.162, 9.968], [0.003, 6.309, 9.966], [0.002, 9.458, 9.971], [-6.3, 3.161, 12.256], [-6.298, 6.31, 12.239], [-6.295, 9.455, 12.222], [-3.148, 3.152, 12.266], [-3.149, 6.302, 12.258], [-3.151, 9.454, 12.254], [3.156, 9.449, 12.242], [0.007, 3.15, 12.26], [0.004, 6.303, 12.259], [0.002, 9.453, 12.262], [-4.721, 4.706, 12.171], [-4.715, 7.863, 12.156], [-4.712, 11.018, 12.148], [-1.572, 4.749, 12.174], [-1.576, 7.878, 12.168], [-1.576, 11.009, 12.172], [-7.87, 4.728, 12.152], [1.57, 4.737, 12.159], [1.572, 7.895, 12.167], [-1.573, 1.605, 12.176], [-8.305, 13.667, 15.052], [-8.497, 10.933, 15.057], [-5.563, 17.659, 15.004], [-5.804, 14.943, 14.849], [-10.609, 15.142, 14.971], [-10.811, 12.408, 14.909], [-11.029, 9.676, 14.922], [-8.103, 16.4, 14.998], [-12.918, 16.592, 14.824], [-13.129, 13.874, 14.945], [-13.337, 11.152, 15.005], [-10.403, 17.874, 15.017], [-6.016, 12.213, 14.661], [-15.654, 12.611, 14.606], [-12.707, 19.315, 14.662], [-7.392, 14.949, 17.396], [-7.605, 12.215, 17.409], [-7.821, 9.477, 17.401], [-4.883, 16.186, 17.342], [-9.72, 16.412, 17.411], [-9.935, 13.683, 17.39], [-10.145, 10.959, 17.37], [-7.193, 17.68, 17.38], [-12.046, 17.876, 17.338], [-12.253, 15.152, 17.38], [-12.461, 12.429, 17.405], [-9.513, 19.148, 17.416], [-14.555, 16.604, 17.256], [-14.785, 13.879, 17.235], [-14.996, 11.152, 17.274], [-6.474, 16.2, 19.798], [-6.684, 13.47, 19.798], [-6.894, 10.741, 19.798], [-7.104, 8.011, 19.798], [-8.784, 17.67, 19.798], [-8.994, 14.94, 19.798], [-9.204, 12.21, 19.798], [-9.414, 9.481, 19.798], [-11.094, 19.14, 19.798], [-11.304, 16.41, 19.798], [-11.514, 13.68, 19.798], [-11.724, 10.951, 19.798], [-13.614, 17.88, 19.798], [-13.824, 15.15, 19.798], [-14.034, 12.42, 19.798], [-8.294, 13.54, 22.151], [-8.504, 10.811, 22.151], [-5.565, 17.53, 22.151], [-5.775, 14.8, 22.151], [-10.604, 15.01, 22.151], [-10.814, 12.28, 22.151], [-11.024, 9.551, 22.151], [-8.084, 16.27, 22.151], [-12.914, 16.48, 22.151], [-13.124, 13.75, 22.151], [-13.334, 11.021, 22.151], [-10.394, 17.74, 22.151], [-5.985, 12.07, 22.151], [-15.643, 12.49, 22.151], [-12.704, 19.21, 22.151]]}, "run_times": ["search of a film's placings with PET-MAD (140 atoms): 40 s on 16 vCPUs (Intel Xeon).", "r²SCAN+rVV10 relaxation of a slab, 5 runs (60 to 140 atoms): 76 to 450 s each on 16 vCPUs (AMD EPYC, Intel Xeon)."]}